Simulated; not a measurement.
{"formula": "K2HfTe3O12", "space_group": "R-3m", "property": "electric field gradients and quadrupole couplings", "method": {"name": "r²SCAN", "program": "dft", "known_error": "In our tests on 74 crystals, 83 quadrupole couplings of various elements lay typically 10% from the measured ones, and within 25% four times in five, though small ones can be far off."}, "notes": ["The gradients are for atoms at rest. Vzz is the tensor's principal value of largest size. A coupling is the size of eQVzz/h, for the isotope's tabulated quadrupole moment Q (Stone, IAEA, INDC(NDS)-0833, 2021). A site's number counts its element's sites in the structure's order.", "Spin–orbit coupling is left out, which can move the gradients at and beside Hf and Te. In our tests it moved some heavy elements' by next to nothing, and Bi's in Bi₂Se₃ by over half.", "The remaining notes are on the crystal's structure and ground state.", "The gap in r²SCAN is typically 20 to 30% too narrow, by our tests."], "structure": {"cell": {"a": 7.213, "c": 17.996}, "sites": [["K", "6c", 0, 0, 0.3717], ["Hf", "3a", 0, 0, 0], ["Te", "9d", 0.5, 0, 0.5], ["O", "18h", 0.1318, 0.8682, 0.1883], ["O", "18h", 0.1352, 0.8648, 0.9349]], "relaxed_in": "r²SCAN", "starting_structure": "a calculated one from the Alexandria database"}, "values": {"sites": {"K": {"Vzz_1e21_V_per_m2": -0.22, "asymmetry": 0.0, "Vzz_axis": "along c", "isotope": "39K", "quadrupole_coupling_size_MHz": 0.316, "highest_NQR_line_MHz": 0.158}, "Hf": {"Vzz_1e21_V_per_m2": -7.82, "asymmetry": 0.0, "isotope": "177Hf", "quadrupole_coupling_size_MHz": 637, "highest_NQR_line_MHz": 137}, "Te": {"Vzz_1e21_V_per_m2": -17.7, "asymmetry": 0.27}, "O1": {"Vzz_1e21_V_per_m2": 14.0, "asymmetry": 0.63, "isotope": "17O", "quadrupole_coupling_size_MHz": 8.65, "highest_NQR_line_MHz": 2.43}, "O2": {"Vzz_1e21_V_per_m2": 12.8, "asymmetry": 0.11, "isotope": "17O", "quadrupole_coupling_size_MHz": 7.91, "highest_NQR_line_MHz": 2.37}}}, "ground_state": {"method": "r²SCAN", "program": "dft", "energy_above_hull_meV_per_atom": 0, "magnetic_order": "none"}, "run_times": {"this_property": ["r²SCAN single point with electric field gradients (18 atoms, 5×5×5 k-mesh): 18 s on 4 vCPUs (Intel Xeon)."]}}